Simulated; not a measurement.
{"reaction": "Ti(CF3)(OMe)3 → Ti(CF3)(OMe)2 + OMe", "what": "Loss of OMe from trimethoxo(trifluoromethyl)titanium as a radical, in the gas", "ligands": {"CF3": "trifluoromethyl", "OMe": "methoxo"}, "about": "Each species is calculated as one uncharged molecule in vacuum, in its lowest form found, whatever its form in a real solid, liquid or vapour. Molecules are chosen to fill series, and some have never been made.", "series": ["Loss of OMe from M(CF3)(OMe)3 as a radical, in the gas", "Loss of X from Ti(CF3)X3 as a radical, in the gas", "Loss of OMe from Ti(OMe)3Z as a radical, in the gas"], "method": {"program": "The DFT code, in Gaussian basis sets, with all electrons and scalar relativity (X2C).", "structures": "Shapes, conformers and spins were searched with the learned potential OrbMol-v2. The lowest few of each spin were then relaxed in PBE0-D3(BJ), which also gave the harmonic vibrations. That used x2c-TZVPPall on C and H, and the energies' basis on other atoms.", "energies": "Single points on those structures, each with a search for lower electronic states, in x2c-TZVPPall (quadruple zeta from K on) with added diffuse functions, and with no counterpoise correction. Open shells are unrestricted, and so is a singlet where that lowers it. Each species has the spin that is lowest in ωB97M-V, which is the main method. ωB97M(2) is a double hybrid. Its second-order term can fail badly for a partly filled d shell, above all in the first row.", "CCSD(T)": "On restricted Hartree–Fock orbitals, in x2c-TZVPPall, plus MP2's change on going to x2c-QZVPPall with added diffuse functions. Hf to Hg instead have cc-pwCVTZ-PP and cc-pwCVQZ-PP, with core potentials. The valence is correlated, with any shells just under it, and the rest is frozen. It isn't extrapolated to a complete basis.", "thermal_terms": "An ideal gas at 1 bar, of rigid rotors with PBE0-D3(BJ)'s unscaled harmonic vibrations. The entropy of modes under about 100 cm⁻¹ is damped by Grimme's formula. Only one conformer counts, so entropies and free energies of floppy molecules are rough. All the methods share these terms, and the spin–orbit shift.", "charges_and_bond_orders": "Intrinsic charges and spin populations come from the DFT code's own form of intrinsic atomic orbitals, and bond orders are Wiberg–Mayer indices in similar orbitals.", "spin_orbit_coupling": "Only degenerate radicals' first-order lowering is counted, from their PBE0 orbitals, or for a free atom from the DFT code's built-in PBE atom."}, "check_against_measurements": "This reaction counts as unchecked, as the check had too few cases like it. On 30 measured transition metals' bond enthalpies (nearly all to F, Cl or methyl, and none of them to Zr or Hf), ωB97M-V is off by a mean of 18 kJ/mol (4.8%), and passes the marks that were set beforehand.", "check_of_the_search": "Of 139 random reactions that were searched again, with 2.5 times the effort and other random starts, 0 of 263 species and 2 of 32 saddles came out over 4 kJ/mol lower. The largest fall in a barrier was 41 kJ/mol (13%). The reaction enthalpies moved by a mean of 0.1 kJ/mol (0.04%). That leaves out 1 whose repeat hadn't ended.", "doubts": ["Some of these results are doubtful; see the notes after them."], "products_less_reactants": {"enthalpy_at_298_K_kJ_per_mol": {"ωB97M-V": 382.4, "PBE0-D3(BJ)": 389.3, "r²SCAN-D4": 405.0, "ωB97M(2)": 407.5, "CCSD(T)": 414.8}, "agreement": "The 5 values agree on its sign. They span 32 kJ/mol, or 8% of ωB97M-V's.", "its_parts_kJ_per_mol": {"ωB97M-V electronic energy": 399.5, "spin–orbit shift": -0.8, "PBE0-D3(BJ) zero-point energy": -18.0, "heating to 298 K": 1.7}, "PBE0-D3(BJ)_entropy_at_298_K_J_per_mol_K": 176, "ωB97M-V_Gibbs_energy_at_1_bar_kJ_per_mol": {"298 K": 330, "500 K": 291, "700 K": 251}, "D3(BJ)_dispersion's_part_of_PBE0's_value_kJ_per_mol": 9.2}, "the_broken_bond_in_PBE0-D3(BJ)": {"ligand": "OMe", "distances_Å": {"Ti–O": 1.765}, "bond_order": 1.05, "relaxed_force_constant_N_per_m": 404, "ligand's_intrinsic_charge_e": -0.32, "ligand's_Bader_charge_e": -0.55, "electronic_energy_to_part_the_unrelaxed_fragments_kJ_per_mol": 459, "their_relaxation_afterwards_kJ_per_mol": {"the rest": -48, "the ligand": -4}}, "ceilings_on_the_rate": {"method": "A rough ceiling, as no path was searched: the equilibrium constant, times the rate at which the two products would rejoin if every collision of hard spheres 5 Å across did so, and at most kT/h. A barrier to rejoining, a change of spin or the need to line up makes the real rate lower, perhaps by powers of ten. It's the forward rate alone, in the high-pressure limit, so a small molecule at a reactor's pressure can be far slower, and a surface far faster. The rates aren't checked against measurements, and an error of 10 kJ/mol changes one 8-fold at 300 °C. The methods share their entropies, whose error can be tenfold too, and isn't in the spread.", "200 °C": {"log10_of_the_rate_per_s": {"ωB97M-V": -22.8, "PBE0-D3(BJ)": -23.6, "r²SCAN-D4": -25.3, "ωB97M(2)": -25.6, "CCSD(T)": -26.4}, "spread_across_methods_in_powers_of_ten": 3.6, "in_ωB97M-V": {"set_by": "the products' parting", "ΔH_kJ_per_mol": 382, "log10_of_the_prefactor_of_exp(−ΔH/RT)_per_s": 19.3}}, "300 °C": {"log10_of_the_rate_per_s": {"ωB97M-V": -15.4, "PBE0-D3(BJ)": -16.0, "r²SCAN-D4": -17.4, "ωB97M(2)": -17.6, "CCSD(T)": -18.3}, "spread_across_methods_in_powers_of_ten": 2.9, "in_ωB97M-V": {"set_by": "the products' parting", "ΔH_kJ_per_mol": 381, "log10_of_the_prefactor_of_exp(−ΔH/RT)_per_s": 19.4}}, "400 °C": {"log10_of_the_rate_per_s": {"ωB97M-V": -10.1, "PBE0-D3(BJ)": -10.6, "r²SCAN-D4": -11.9, "ωB97M(2)": -12.1, "CCSD(T)": -12.6}, "spread_across_methods_in_powers_of_ten": 2.5, "in_ωB97M-V": {"set_by": "the products' parting", "ΔH_kJ_per_mol": 380, "log10_of_the_prefactor_of_exp(−ΔH/RT)_per_s": 19.4}}}, "species": [{"species": "Ti(CF3)(OMe)3", "name": "trimethoxo(trifluoromethyl)titanium", "formula": "C4H9F3O3Ti", "spin": "singlet", "starts_relaxed": {"by the learned potential": 32, "by DFT, until clearly higher": 1}, "in_PBE0-D3(BJ)": {"bonds_to_the_centre": [{"ligand": "CF3", "count": 1, "distances_Å": {"Ti–C": 2.158}, "bond_order": 0.69, "relaxed_force_constant_N_per_m": 178, "ligand's_intrinsic_charge_e": -0.43}, {"ligand": "OMe", "count": 3, "distances_Å": {"Ti–O": 1.764}, "bond_order": 1.05, "relaxed_force_constant_N_per_m": 405, "ligand's_intrinsic_charge_e": -0.32}], "angles_degrees": {"C–Ti–O": [103], "O–Ti–O": [115]}, "centre's_charge_e": {"intrinsic": 1.39, "Bader": 2.22}, "dipole_moment_D": 4.77, "highest_filled_level_eV": -7.85, "orbital_gap_eV": 6.57, "zero_point_energy_kJ_per_mol": 363.9, "entropy_at_298_K_J_per_mol_K": 541, "strongest_harmonic_infrared_bands_[cm⁻¹,km/mol]": [[661, 251], [1070, 446], [1162, 330], [1206, 1392], [3023, 234]], "atoms_Å": "Ti 0.000 0.000 0.000; F 1.493 2.066 1.505; C 1.074 0.791 1.696; F 0.329 0.810 2.828; F 2.186 0.076 1.994; C -0.272 -3.036 0.586; O -0.373 -1.649 0.504; H -1.237 -3.496 0.355; H 0.478 -3.415 -0.114; H 0.017 -3.323 1.600; C 1.794 0.643 -2.450; O 1.173 0.136 -1.311; H 1.892 -0.143 -3.204; H 2.792 1.005 -2.193; H 1.218 1.470 -2.873; C -2.706 1.519 0.000; O -1.391 1.078 -0.124; H -3.351 0.722 0.381; H -2.746 2.363 0.693; H -3.085 1.846 -0.972"}}, {"species": "Ti(CF3)(OMe)2", "name": "dimethoxo(trifluoromethyl)titanium", "formula": "C3H6F3O2Ti", "spin": "doublet", "⟨S²⟩_in_ωB97M-V": 0.752, "starts_relaxed": {"by the learned potential": 32, "by DFT, until clearly higher": 2}, "in_PBE0-D3(BJ)": {"bonds_to_the_centre": [{"ligand": "CF3", "count": 1, "distances_Å": {"Ti–C": 2.139}, "bond_order": 0.56, "relaxed_force_constant_N_per_m": 166, "ligand's_intrinsic_charge_e": -0.48}, {"ligand": "OMe", "count": 2, "distances_Å": {"Ti–O": 1.78}, "bond_order": 1.0, "relaxed_force_constant_N_per_m": 418, "ligand's_intrinsic_charge_e": -0.38}], "angles_degrees": {"C–Ti–O": [115], "O–Ti–O": [126]}, "centre's_charge_e": {"intrinsic": 1.24, "Bader": 1.91}, "centre's_intrinsic_spin_population": 1.06, "dipole_moment_D": 3.12, "highest_filled_level_eV": -5.69, "orbital_gap_eV": 4.73, "zero_point_energy_kJ_per_mol": 250.5, "entropy_at_298_K_J_per_mol_K": 484, "strongest_harmonic_infrared_bands_[cm⁻¹,km/mol]": [[634, 146], [1164, 250], [1217, 816], [1235, 403], [3017, 183]], "atoms_Å": "Ti 0.000 0.000 0.000; F 2.402 1.951 0.321; C 1.777 0.888 0.794; F 2.064 -0.204 -0.296; F 2.471 0.462 1.832; C -1.609 1.694 -2.135; O -0.839 0.972 -1.233; H -1.143 1.685 -3.124; H -1.706 2.733 -1.807; H -2.611 1.263 -2.221; C -1.425 -2.184 1.794; O -0.734 -1.256 1.026; H -2.412 -2.383 1.366; H -1.557 -1.811 2.813; H -0.870 -3.126 1.840"}}, {"species": "OMe", "name": "methoxyl radical", "formula": "CH3O", "smiles": "C[O]", "spin": "doublet", "⟨S²⟩_in_ωB97M-V": 0.754}], "notes_on_the_results": {"doubts": ["ωB97M-V's reaction energy is 32 kJ/mol below CCSD(T)'s 432 (both electronic), so the main value is unsure.", "By the learned potential, Ti(CF3)(OMe)2 has a rearranged form, with 1 C–F bond broken, that is about 31 kJ/mol lower. The values are for the intact form."]}, "run_times": ["search over shapes, conformers and spins, with the learned potential OrbMol-v2, 3 runs (5 to 20 atoms): 16 to 204 s each on 4 vCPUs (AMD EPYC).", "PBE0-D3(BJ) relaxations and vibrations, in the DFT code, 2 runs (15 to 20 atoms): 348 to 858 s each on 8 vCPUs (AMD EPYC).", "single points in four functionals, with PBE0's charges and bond orders, in the DFT code, 2 runs (15 to 20 atoms): 166 to 217 s each on 8 vCPUs (AMD EPYC).", "PBE0-D3(BJ) relaxations and vibrations, in the DFT code (5 atoms): 26 s on 4 vCPUs (AMD EPYC).", "single points in four functionals, with PBE0's charges and bond orders, in the DFT code (5 atoms): 17 s on 4 vCPUs (AMD EPYC).", "CCSD(T) in a triple-zeta basis, and MP2 in a quadruple-zeta one, in the DFT code (20 atoms): 26 s on one H200.", "CCSD(T) in a triple-zeta basis, and MP2 in a quadruple-zeta one, in the DFT code, in which at least one calculation stopped for want of memory (15 atoms): 181 s on 16 vCPUs (AMD EPYC).", "CCSD(T) in a triple-zeta basis, and MP2 in a quadruple-zeta one, in the DFT code (15 atoms): 1,662 s on 32 vCPUs (AMD EPYC).", "CCSD(T) in a triple-zeta basis, and MP2 in a quadruple-zeta one, in the DFT code (5 atoms): 16 s on 4 vCPUs (AMD EPYC).", "PBE0-D3(BJ) single points of the two unrelaxed fragments, in the DFT code (15 atoms): 26 s on 8 vCPUs (AMD EPYC)."]}